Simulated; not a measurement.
{"material": "amorphous SiO₂/largely crystalline HfO₂ with an oxide layer of 75% Rb and 25% U", "family": "dipole layers between amorphous silica and largely crystalline hafnia", "design": {"dopant": "Rb", "codopant": "U", "share": 25}, "added_cations_1e14_per_cm2": {"Rb": 5.44, "U": 1.81}, "method": "Learned potentials made this structure. NEP89 quenched the two films, and PET-MAD relaxed them, and then, with every mass set to 25 u, melted the middle of the stack at 5000 K, held it at 3200 K for 4.5 ps, cooled it to 1400 K in 9 ps and then to 100 K, and relaxed it. r²SCAN at 500 eV (PAW, Γ point, dipole correction) then relaxed it for up to 12 steps, towards 0.12 eV/Å. Atoms tagged 0 stayed where the potentials put them, and those tagged 2 moved as one body. The undoped stacks' and crystalline oxides' values were calculated beforehand in the DFT code, with the same PAW files. A threshold shift is the vacuum step of a blank, which is the same stack with a layer of HfO₂, less this stack's.", "check_against_measurements": "This method missed its check: for six elements, differences between mean shifts were 0.32 V off, where 0.25 was allowed and predicting no change gives 0.44. That supports a large change's direction, and not its size. The other quantities are unchecked. No measured shift was compared for Rb. No measured shift was compared for U.", "limits": "There is no silicon channel, gate metal or fixed charge, and the layer was put at the interface by hand. The potentials have no explicit long-range electrostatics. PET-MAD's energies favour large dipoles more than r²SCAN's do, so it probably exaggerates differences between layers. The slab's free faces can set its gap. The melt's height is fixed by an assumed volume for each oxide, which the added thickness mostly repeats.", "note": "This is one small glass. Its step scatters from glass to glass by 0.6 to 1.2 V, depending on the layer, so only the mean of many is a prediction. A state's shares are as the DFT code divides it among the atoms, and another division would give other shares.", "zero_of_the_shifts": "The blank only adds HfO₂ to HfO₂, which should shift nothing, yet its vacuum step lies 0.26 ± 0.05 V from that of the stack with no layer, for an unknown cause. So the zero of these shifts is unsure by about that much, and those from the blank were mostly more negative than the measured ones.", "threshold_shift_of_all_cells_V": {"mean": -1.321, "standard_error": 0.109, "cells": 113, "mean_from_the_stack_with_no_layer": -1.048}, "r2SCAN": {"vacuum_step_hafnia_less_silica_eV": -1.667, "slab_gap_eV": 1.518, "highest_filled_state_shares": {"O": 0.93, "Si": 0.05, "Hf": 0.0, "Rb": 0.01, "U": 0.0}, "lowest_empty_state_shares": {"O": 0.13, "Si": 0.0, "Hf": 0.01, "Rb": 0.0, "U": 0.85}, "threshold_shift_V": -0.162, "largest_force_left_eV_per_angstrom": 0.08, "dopants": {"Rb": {"effective_coordination_number": 5.47, "oxygen_bond_angstrom": 2.973, "share_of_its_oxygens_on_Si": 0.54, "share_of_its_oxygens_on_Hf": 0.38}, "U": {"effective_coordination_number": 4.12, "oxygen_bond_angstrom": 2.003, "share_of_its_oxygens_on_Si": 0.0, "share_of_its_oxygens_on_Hf": 0.67}}, "Si_O_Si_bridges": 46, "oxygens_on_one_Si": 4, "O_O_bonds": 0}, "structure_from_the_learned_potentials": {"cell_angstrom": [10.5, 10.5, 30.0], "elements": "O O Si O O Si O O O O Si Si O Si O O Si Si Si O Si O O O Si Si O O O O Si Si O O O O Si O O O O O Si O Si Si O Si O O O O Si O O O O O O O O Si O Si Si Si O O Si O O O O O Hf O O O O O O Hf Hf Hf Hf O Hf Hf O O O O O O O Hf O Hf O O O O O O Hf O Hf Hf O O Hf O Hf O O O O O Hf Hf Hf O O Hf O O O Hf O O O Hf Hf O O Hf O O O O Hf Hf O O O O Rb O Rb Rb Rb O U O O Rb O O Rb O U", "tags": "10011100110111100111001010010100011010000001010000110001011001111111010121122121211112211111222221211221122211222122111111112222111221221211222211111111111111111", "positions_angstrom": [[9.922, 5.518, 11.012], [4.109, 6.675, 7.587], [1.584, 4.051, 8.11], [9.113, 9.967, 12.318], [7.313, 5.776, 11.267], [0.968, 5.073, 10.934], [2.352, 7.379, 5.834], [8.678, 5.124, 7.727], [3.745, 2.3, 10.255], [8.746, 3.328, 9.774], [1.629, 8.667, 6.554], [8.669, 5.248, 12.077], [1.052, 0.146, 13.058], [1.791, 9.144, 9.723], [6.492, 9.857, 12.334], [1.655, 8.47, 8.18], [7.398, 9.168, 8.643], [3.226, 6.988, 11.291], [7.77, 10.322, 11.502], [3.748, 3.854, 12.57], [3.836, 0.393, 6.412], [2.869, 3.189, 7.642], [1.907, 6.34, 10.628], [0.127, 3.354, 7.946], [2.711, 4.912, 13.222], [7.943, 5.652, 6.363], [7.91, 9.407, 5.543], [0.461, 9.34, 10.656], [6.96, 10.434, 7.723], [3.008, 8.434, 10.602], [5.672, 6.67, 8.007], [6.789, 10.482, 6.102], [5.194, 10.15, 5.862], [2.224, 0.205, 9.656], [4.109, 9.561, 13.177], [5.534, 3.272, 6.768], [0.113, 0.016, 11.815], [0.074, 8.82, 6.066], [6.182, 8.06, 8.702], [6.534, 6.389, 6.675], [7.602, 4.289, 5.491], [2.514, 9.981, 6.16], [3.943, 3.288, 6.412], [4.74, 10.452, 10.526], [9.007, 8.393, 6.269], [4.946, 10.42, 12.177], [3.984, 0.674, 8.017], [2.973, 6.073, 6.581], [8.116, 2.613, 7.394], [3.692, 1.853, 5.658], [10.208, 1.534, 11.188], [1.511, 4.111, 9.756], [9.042, 3.619, 8.242], [3.614, 4.779, 5.758], [7.008, 1.477, 5.458], [4.716, 6.378, 11.006], [8.846, 6.849, 5.716], [1.307, 4.547, 12.457], [8.706, 3.579, 12.269], [8.65, 8.45, 7.867], [5.913, 5.393, 8.975], [3.715, 0.804, 9.598], [7.622, 1.409, 11.21], [8.855, 2.441, 11.106], [4.53, 2.838, 11.574], [5.922, 5.334, 10.587], [8.698, 5.944, 13.481], [5.721, 3.796, 11.042], [7.038, 2.917, 6.228], [7.851, 9.551, 10.099], [1.665, 5.462, 7.332], [4.924, 1.572, 12.51], [0.438, 5.982, 24.536], [6.141, 3.98, 19.355], [2.394, 4.103, 20.532], [8.078, 7.724, 22.527], [5.357, 0.728, 22.722], [8.851, 9.563, 16.167], [8.122, 2.472, 24.482], [3.541, 4.205, 18.888], [0.432, 2.482, 24.541], [8.134, 7.68, 20.412], [2.727, 7.809, 20.383], [0.32, 6.134, 18.787], [5.229, 9.686, 19.132], [0.43, 9.485, 24.542], [6.83, 4.223, 24.109], [4.923, 2.444, 18.653], [9.305, 9.485, 20.91], [6.014, 9.634, 17.324], [2.666, 4.678, 14.791], [6.628, 1.925, 17.436], [8.078, 4.221, 22.524], [8.122, 9.469, 24.488], [5.357, 4.228, 22.719], [1.58, 7.734, 24.113], [0.107, 0.73, 22.725], [2.556, 0.762, 20.394], [2.828, 7.739, 22.526], [3.8, 0.651, 18.758], [8.959, 0.336, 18.743], [8.078, 0.72, 22.529], [5.357, 7.731, 22.721], [8.8, 2.512, 20.53], [2.927, 4.424, 16.795], [0.105, 7.733, 22.726], [4.242, 2.479, 23.008], [6.828, 7.724, 24.112], [6.847, 9.214, 20.251], [7.357, 1.159, 14.929], [1.578, 0.733, 24.116], [8.127, 5.968, 24.482], [9.493, 2.478, 23.01], [3.888, 2.476, 20.801], [5.681, 2.476, 24.536], [2.873, 9.484, 24.486], [1.316, 2.333, 20.593], [1.425, 5.799, 17.214], [7.986, 4.412, 20.136], [0.098, 9.46, 19.251], [5.008, 5.792, 19.034], [4.538, 5.717, 17.083], [4.212, 2.847, 16.822], [7.896, 0.61, 20.424], [2.828, 4.231, 22.523], [2.878, 5.983, 24.477], [2.876, 2.486, 24.485], [9.495, 5.977, 23.01], [0.833, 4.18, 19.233], [1.386, 2.934, 17.056], [4.024, 5.962, 20.854], [9.491, 9.48, 23.014], [6.827, 0.723, 24.113], [3.992, 9.542, 20.899], [5.684, 5.977, 24.533], [4.245, 5.98, 23.004], [6.862, 6.326, 19.724], [0.107, 4.228, 22.725], [9.209, 5.938, 20.899], [1.464, 9.512, 20.737], [1.583, 4.231, 24.111], [4.241, 9.48, 23.012], [5.68, 9.476, 24.54], [2.828, 0.737, 22.53], [9.407, 7.743, 18.86], [1.094, 0.622, 18.686], [3.097, 1.06, 14.791], [9.39, 2.147, 16.85], [6.256, 7.551, 13.73], [10.406, 2.609, 14.305], [6.551, 3.808, 15.346], [3.065, 6.506, 12.887], [7.699, 0.456, 16.664], [1.534, 6.12, 20.452], [4.286, 7.803, 18.988], [10.411, 7.998, 14.066], [6.124, 1.065, 19.774], [1.447, 8.019, 18.716], [3.234, 8.066, 16.343], [9.083, 4.568, 18.531], [10.473, 2.506, 18.413]]}, "structure_after_r2SCAN": {"cell_angstrom": [10.5, 10.5, 30.0], "elements": "O O Si O O Si O O O O Si Si O Si O O Si Si Si O Si O O O Si Si O O O O Si Si O O O O Si O O O O O Si O Si Si O Si O O O O Si O O O O O O O O Si O Si Si Si O O Si O O O O O Hf O O O O O O Hf Hf Hf Hf O Hf Hf O O O O O O O Hf O Hf O O O O O O Hf O Hf Hf O O Hf O Hf O O O O O Hf Hf Hf O O Hf O O O Hf O O O Hf Hf O O Hf O O O O Hf Hf O O O O Rb O Rb Rb Rb O U O O Rb O O Rb O U", "tags": "10011100110111100111001010010100011010000001010000110001011001111111010121122121211112211111222221211221122211222122111111112222111221221211222211111111111111111", "positions_angstrom": [[9.857, 5.549, 10.867], [4.109, 6.675, 7.587], [1.584, 4.051, 8.11], [9.084, 9.968, 12.301], [7.263, 5.83, 11.274], [0.91, 5.137, 10.84], [2.352, 7.379, 5.834], [8.678, 5.124, 7.727], [3.752, 2.309, 10.196], [8.708, 3.327, 9.762], [1.629, 8.667, 6.554], [8.663, 5.331, 12.006], [1.038, 0.166, 12.996], [1.756, 9.176, 9.704], [6.457, 9.87, 12.343], [1.655, 8.47, 8.18], [7.398, 9.168, 8.643], [3.181, 7.017, 11.219], [7.733, 10.348, 11.512], [3.661, 3.871, 12.44], [3.836, 0.393, 6.412], [2.869, 3.189, 7.642], [1.837, 6.414, 10.548], [0.127, 3.354, 7.946], [2.646, 4.938, 13.088], [7.943, 5.652, 6.363], [7.91, 9.407, 5.543], [0.412, 9.375, 10.613], [6.96, 10.434, 7.723], [2.974, 8.486, 10.595], [5.672, 6.67, 8.007], [6.789, 10.482, 6.102], [5.194, 10.15, 5.862], [2.19, 0.236, 9.631], [4.079, 9.625, 13.242], [5.534, 3.272, 6.768], [0.066, 0.043, 11.78], [0.074, 8.82, 6.066], [6.182, 8.06, 8.702], [6.534, 6.389, 6.675], [7.602, 4.289, 5.491], [2.514, 9.981, 6.16], [3.943, 3.288, 6.412], [4.694, 10.456, 10.554], [9.007, 8.393, 6.269], [4.916, 10.439, 12.203], [3.984, 0.674, 8.017], [2.973, 6.073, 6.581], [8.116, 2.613, 7.394], [3.692, 1.853, 5.658], [10.154, 1.571, 11.194], [1.528, 4.131, 9.745], [9.042, 3.619, 8.242], [3.614, 4.779, 5.758], [7.008, 1.477, 5.458], [4.644, 6.372, 10.929], [8.846, 6.849, 5.716], [1.222, 4.616, 12.363], [8.66, 3.661, 12.24], [8.65, 8.45, 7.867], [5.913, 5.393, 8.975], [3.696, 0.798, 9.589], [7.576, 1.445, 11.26], [8.802, 2.479, 11.114], [4.506, 2.849, 11.516], [5.891, 5.359, 10.582], [8.812, 6.061, 13.384], [5.721, 3.818, 11.061], [7.038, 2.917, 6.228], [7.819, 9.602, 10.095], [1.665, 5.462, 7.332], [4.901, 1.612, 12.495], [0.522, 6.015, 24.25], [6.268, 4.004, 19.038], [2.542, 4.162, 20.246], [8.162, 7.756, 22.242], [5.442, 0.761, 22.437], [8.998, 9.607, 15.927], [8.207, 2.504, 24.196], [3.697, 4.207, 18.616], [0.517, 2.515, 24.256], [8.234, 7.709, 20.128], [2.831, 7.846, 20.08], [0.406, 6.165, 18.506], [5.353, 9.704, 18.812], [0.515, 9.518, 24.257], [6.915, 4.255, 23.823], [5.097, 2.47, 18.264], [9.411, 9.508, 20.625], [6.172, 9.649, 17.031], [2.609, 4.661, 14.636], [6.713, 2.017, 16.996], [8.163, 4.253, 22.238], [8.207, 9.501, 24.202], [5.442, 4.26, 22.433], [1.664, 7.766, 23.828], [0.192, 0.763, 22.44], [2.705, 0.785, 20.095], [2.912, 7.772, 22.241], [3.944, 0.693, 18.448], [9.118, 0.398, 18.492], [8.162, 0.752, 22.244], [5.442, 7.764, 22.435], [8.91, 2.542, 20.271], [3.0, 4.457, 16.586], [0.19, 7.765, 22.441], [4.327, 2.511, 22.723], [6.913, 7.756, 23.826], [6.95, 9.251, 19.966], [7.69, 1.122, 14.622], [1.662, 0.765, 23.831], [8.212, 6.0, 24.197], [9.578, 2.51, 22.725], [3.983, 2.495, 20.541], [5.766, 2.509, 24.25], [2.958, 9.517, 24.201], [1.418, 2.361, 20.254], [1.485, 5.84, 16.933], [8.086, 4.452, 19.861], [0.219, 9.484, 18.97], [5.126, 5.814, 18.748], [4.599, 5.762, 16.816], [4.282, 2.886, 16.49], [8.007, 0.628, 20.147], [2.913, 4.264, 22.237], [2.963, 6.016, 24.192], [2.96, 2.519, 24.199], [9.58, 6.01, 22.724], [1.011, 4.244, 18.936], [1.514, 2.905, 16.865], [4.119, 5.964, 20.558], [9.576, 9.512, 22.728], [6.911, 0.756, 23.828], [4.101, 9.596, 20.599], [5.769, 6.009, 24.247], [4.33, 6.012, 22.719], [6.968, 6.352, 19.447], [0.192, 4.26, 22.439], [9.311, 5.982, 20.62], [1.575, 9.537, 20.456], [1.667, 4.263, 23.826], [4.325, 9.513, 22.726], [5.765, 9.509, 24.254], [2.913, 0.77, 22.244], [9.501, 7.78, 18.577], [1.248, 0.625, 18.41], [2.966, 1.046, 14.799], [9.529, 2.22, 16.705], [6.877, 7.938, 14.263], [10.458, 2.709, 14.183], [6.371, 3.525, 14.528], [2.992, 6.534, 12.806], [7.874, 0.525, 16.416], [1.64, 6.169, 20.166], [4.403, 7.83, 18.711], [10.639, 8.013, 13.929], [6.291, 1.092, 19.386], [1.559, 8.055, 18.418], [3.386, 8.068, 15.894], [9.22, 4.604, 18.302], [10.628, 2.516, 18.247]]}, "run_times": ["melt and quench of 2 cells with the learned potential PET-MAD, 64 runs (161 atoms): 2,244 to 7,553 s each on 4 vCPUs (AMD EPYC, Intel Xeon).", "r²SCAN relaxation, 122 runs (161 atoms): 326 to 2,683 s each on 16 vCPUs (AMD EPYC, Intel Xeon).", "HSE06 single point, 2 runs (161 atoms): 611 to 837 s each on 16 vCPUs (AMD EPYC)."]}